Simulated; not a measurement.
{"formula": "BaPt3In4", "space_group": "R-3m", "property": "relaxed structure and formation energy", "method": {"name": "r²SCAN", "program": "our DFT code", "known_error": "On alloys and other crystals with few anions or none in our tests, it missed measured formation enthalpies by 0.05 eV per atom and volumes by 1.5% on average. Its competing phases and elements may have used any of our builds. Put on one zero, their energies agreed within 0.13 meV per atom in nine of ten, but about one magnetic run in fifty ended in another state."}, "notes": ["A learned potential took the relaxation's first steps, and DFT finished it. No distortion of lower symmetry was looked for, except any that an order of spins or orbitals brings, so the crystal may be unstable against one.", "The values with spin–orbit coupling rest on a further run, with no atom moved. All the others leave it out. In our tests on six compounds, our DFT code and VASP differed by 0.01 eV per atom on average in the coupling's effect on the formation energy.", "The hull is built from a list of measured and predicted phases of these elements, in the same method. Most of those were relaxed by a learned potential and then loosely by DFT, which in a few left the potential's cell as it was.", "In our tests the cohesive energies of 22 transition metals missed by 0.4 eV per atom on average, and a compound carries its elements' errors in proportion.", "The states at the Fermi level are averaged over about 0.1 eV.", "A label such as Pt1 counts that element's sites, in the structure's order.", "The formation energy is relative to bcc Ba, fcc Pt and tetragonal In."], "caution": "Some of these results are doubtful; see the notes after them.", "structure": {"cell": {"a": 4.558, "c": 33.604}, "sites": [["Ba", "3a", 0, 0, 0], ["Pt", "3b", 0, 0, 0.5], ["Pt", "6c", 0, 0, 0.2712], ["In", "6c", 0, 0, 0.1909], ["In", "6c", 0, 0, 0.4161]], "relaxed_in": "r²SCAN", "before_relaxation": {"source": "a calculated one from the Alexandria database", "space_group": "R-3m", "cell": {"a": 4.586, "c": 34.148}, "sites": [["Ba", "3a", 0, 0, 0], ["Pt", "3b", 0, 0, 0.5], ["Pt", "6c", 0, 0, 0.2714], ["In", "6c", 0, 0, 0.1918], ["In", "6c", 0, 0, 0.4156]]}}, "values": {"formation_energy_eV_per_atom": -0.635, "energy_above_hull_meV_per_atom": 104, "cohesive_energy_eV_per_atom": 4.22, "band_gap_eV": 0.0, "states_at_fermi_level_per_eV_per_atom": 0.44, "unenhanced_sommerfeld_coefficient_mJ_per_K2_per_mol_of_atoms": 1.03, "density_g_per_cm3": 9.74, "volume_Å3_per_atom": 25.19, "magnetic_order": "none", "formation_energy_with_spin_orbit_eV_per_atom": -0.599, "band_gap_with_spin_orbit_eV": 0.0, "states_at_fermi_level_with_spin_orbit_per_eV_per_atom": 0.45, "dimensions_of_bonding": 3, "is_polar": false, "nearest_neighbours_Å": {"Pt–In": 2.7, "Ba–Pt": 3.36}, "neighbours": {"Ba": "6 Pt at 3.36 Å and 6 In at 3.83 Å", "Pt1": "8 In (6 at 2.75 and 2 at 2.82 Å) [cube]", "Pt2": "4 In (1 at 2.70 and 3 at 2.72 Å) and 3 Ba at 3.36 Å", "In1": "4 Pt (1 at 2.70 and 3 at 2.75 Å) and 6 In (3 at 3.10 and 3 at 3.31 Å)", "In2": "4 Pt (3 at 2.72 and 1 at 2.82 Å), 3 In at 3.31 Å and 3 Ba at 3.83 Å"}, "lowest_mixture_of_other_formulas": [{"formula": "Ba4Pt9In13", "space_group": "P-6m2", "share_of_atoms": 0.812, "formation_energy_eV_per_atom": -0.765, "structure_is_by_analogy": true}, {"formula": "PtIn", "space_group": "P6_3/mmc", "share_of_atoms": 0.188, "formation_energy_eV_per_atom": -0.626, "structure_is_from": "OQMD"}], "energy_above_that_mixture_meV_per_atom": 104}, "notes_on_the_results": {"notes": ["Another structure of this formula, one built by analogy with a form of BaAu₃In₄, in space group P4/mmm, lies 83 meV per atom below the crystal. That structure has a formation energy of −0.718 eV per atom and 23.4 Å³ per atom, and is listed with 8 atoms in its primitive cell. On its own mesh of k-points, that structure's gap is zero in r²SCAN.", "No lower state came from starting with parallel spins."]}, "run_times": {"relaxation_and_ground_state": ["The learned potential PET-MAD, first guess at the structure, which DFT may not use (8 atoms): 15 s on 4 vCPUs (AMD EPYC).", "Our DFT code, r²SCAN single point, 5 runs (8 atoms): from 12 s (200 k-points, light settings) to 27 s (578 k-points) on 4 vCPUs (Intel Xeon), summing to 95 s.", "Our DFT code, r²SCAN relaxation, 2 runs (8 atoms): 8 s (242 k-points, 5 steps) and 14 s (578 k-points, 3 steps) on 16 vCPUs (Intel Xeon).", "Our DFT code, r²SCAN single point with band energies (8 atoms, 338 k-points, bands at 126 k-points): 15 s on 16 vCPUs (Intel Xeon).", "Our DFT code, r²SCAN single point with density of states (8 atoms, 100 k-points, 800-point k-mesh for the density of states): 30 s on 4 vCPUs (Intel Xeon).", "Our DFT code, r²SCAN+SOC single point with density of states (8 atoms, 100 k-points, 800-point k-mesh for the density of states): 18 s on 16 vCPUs (Intel Xeon).", "Together these used 24 vCPU-minutes."]}}